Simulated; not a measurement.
{"formula": "Ca2Rh5AlB2", "space_group": "P4/mbm", "property": "Bader charges", "method": {"name": "r²SCAN, with Bader's analysis of the density", "program": "our DFT code", "known_error": "In our tests on over 100 crystals, our DFT code's and VASP's mean charges of an element differed by 0.01 e in the median, and by about 0.3 e at most, in perchlorates, where our DFT code's match a calculation with all the electrons."}, "notes": ["Sites are numbered by element in the order of the structure's list, and are given only where an element's atoms differ by 0.05 e or more.", "A Bader charge is not an oxidation state: in a salt it's usually smaller, and in an alloy it also counts how the atoms share the space.", "Our own script averages the atoms' charges, and gives any maximum of the density on a bond between two like atoms of a non-metal or metalloid to those atoms.", "Electrons between the atoms, as in an electride, count as an atom's unless the density has a maximum there."], "values": {"mean_charges_e": {"Ca": 1.3, "Rh": -0.8, "Al": 1.59, "B": -0.09}, "charges_of_unlike_sites_e": {"Rh1": -0.42, "Rh2": -0.9}, "mean_basin_volumes_Å3": {"Ca": 11.1, "Rh": 18.5, "Al": 7.8, "B": 7.7}}, "structure": {"cell": {"a": 9.621, "c": 2.98}, "sites": [["Ca", "4g", 0.1767, 0.6767, 0], ["Rh", "2c", 0, 0.5, 0.5], ["Rh", "8j", 0.0686, 0.2192, 0.5], ["Al", "2a", 0, 0, 0], ["B", "4g", 0.3764, 0.8764, 0]], "relaxed_in": "r²SCAN", "starting_structure": "a calculated one from the Alexandria database"}, "ground_state": {"method": "r²SCAN", "program": "our DFT code", "energy_above_hull_meV_per_atom": 4, "magnetic_order": "none"}, "run_times": {"this_property": ["Our DFT code, r²SCAN single point with Bader charges (20 atoms, 324 k-points): 17 s on 16 vCPUs (AMD EPYC)."]}}